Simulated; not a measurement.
{"formula": "InPSeS3", "space_group": "P1", "property": "effective masses", "method": {"name": "r²SCAN+rVV10 without spin–orbit coupling or phonons, as the bare bands' conductivity masses, averaged over each edge's carriers at 300 K", "program": "The DFT code and BoltzTraP2 26.3.1", "known_error": "In our tests against HSE06 with spin–orbit coupling, r²SCAN's mean masses were 8% off for the electrons of 12 semiconductors and 13% off for the holes of nine, which were mostly too light."}, "notes": ["A carrier's mass is the harmonic mean over directions.", "The distance to the next band is the least at one k-point, among the states within 0.1 eV of the edge.", "Coordinates of k are in the reciprocal axes of the conventional cell.", "The remaining notes are on the crystal's structure and ground state.", "The gap in r²SCAN+rVV10 is typically 20 to 30% too narrow, by our tests."], "caution": "Some of these results are doubtful; see the notes after them.", "values": {"electron_mass_mₑ": 1.1, "electron_masses_by_direction_mₑ": {"at 21° from the normal to the ab plane": 0.77, "at 8° from [01−1]": 1.4, "at 18° from a": 1.6}, "electron_density_of_states_mass_mₑ": 1.2, "effective_density_of_conduction_states_at_300_K_per_cm3": 3.4e+19, "conduction_bottom_at": "zone-boundary point k = (0, 0, 0.5)", "distance_to_the_next_conduction_band_eV": 0.48, "hole_mass_mₑ": 0.89, "hole_masses_by_direction_mₑ": {"at 7° from [101]": 0.64, "at 9° from [1−1−1]": 0.86, "at 22° from the normal to the ac plane": 1.6}, "hole_density_of_states_mass_mₑ": 0.87, "effective_density_of_valence_states_at_300_K_per_cm3": 2e+19, "valence_top_at": "zone-boundary point k = (0.5, −0.5, 0)", "distance_to_the_next_valence_band_eV": 0.57}, "structure": {"cell": {"a": 5.692, "b": 5.763, "c": 6.046, "alpha": 117.24, "beta": 117.59, "gamma": 90.48}, "sites": [["In", "1a", 0, 0, 0], ["P", "1a", 0.2583, 0.7604, 0.5043], ["Se", "1a", 0.8713, 0.4353, 0.2512], ["S", "1a", 0.1811, 0.1072, 0.7406], ["S", "1a", 0.3733, 0.835, 0.2628], ["S", "1a", 0.5641, 0.6363, 0.7363]], "relaxed_in": "r²SCAN+rVV10", "starting_structure": "a calculated one from the Open Quantum Materials Database"}, "ground_state": {"method": "r²SCAN+rVV10", "program": "dft", "energy_above_hull_meV_per_atom": 26, "magnetic_order": "none"}, "notes_on_the_results": {"notes": ["HSE06 puts the conduction bottom at Γ, so the electrons' masses may differ from these."]}, "run_times": {"this_property": ["r²SCAN+rVV10 single point with band energies, 5 runs (6 atoms, 4×4×4 k-mesh): from 9 s (bands at 197 k-points) to 13 s (bands at 320 k-points) on 16 vCPUs (AMD EPYC), summing to 56 s.", "BoltzTraP2, band interpolation and Boltzmann transport (6 atoms, 2 bands, 718 irreducible k-points): 23 s on 4 vCPUs (AMD EPYC).", "Together these used 16 vCPU-minutes."]}}